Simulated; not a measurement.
{"material": "amorphous SiO₂/largely crystalline HfO₂ with an oxide layer of 50% Al and 50% Ra", "family": "dipole layers between amorphous silica and largely crystalline hafnia", "design": {"dopant": "Ra", "codopant": "Al", "share": 50}, "added_cations_1e14_per_cm2": {"Al": 3.63, "Ra": 3.63}, "method": "Learned potentials made this structure. NEP89 quenched the two films, and PET-MAD relaxed them, and then, with every mass set to 25 u, melted the middle of the stack at 5000 K, held it at 3200 K for 4.5 ps, cooled it to 1400 K in 9 ps and then to 100 K, and relaxed it. r²SCAN at 500 eV (PAW, Γ point, dipole correction) then relaxed it for up to 12 steps, towards 0.12 eV/Å. Atoms tagged 0 stayed where the potentials put them, and those tagged 2 moved as one body. The undoped stacks' and crystalline oxides' values were calculated beforehand in the DFT code, with the same PAW files. A threshold shift is the vacuum step of a blank, which is the same stack with a layer of HfO₂, less this stack's.", "check_against_measurements": "This method missed its check: for six elements, differences between mean shifts were 0.32 V off, where 0.25 was allowed and predicting no change gives 0.44. That supports a large change's direction, and not its size. The other quantities are unchecked. Measured with Al alone, in other stacks: +40 mV for each 10¹⁴/cm² (Suarez-Segovia et al., IEEE Electron Device Letters), and +0.12 V for 0.56 nm of its oxide (Zheng et al., IEEE Transactions on Electron Devices, 2022). No measured shift was compared for Ra.", "limits": "There is no silicon channel, gate metal or fixed charge, and the layer was put at the interface by hand. The potentials have no explicit long-range electrostatics. PET-MAD's energies favour large dipoles more than r²SCAN's do, so it probably exaggerates differences between layers. The slab's free faces can set its gap. The melt's height is fixed by an assumed volume for each oxide, which the added thickness mostly repeats.", "note": "This is one small glass. Its step scatters from glass to glass by 0.6 to 1.2 V, depending on the layer, so only the mean of many is a prediction. A state's shares are as the DFT code divides it among the atoms, and another division would give other shares.", "zero_of_the_shifts": "The blank only adds HfO₂ to HfO₂, which should shift nothing, yet its vacuum step lies 0.26 ± 0.05 V from that of the stack with no layer, for an unknown cause. So the zero of these shifts is unsure by about that much, and those from the blank were mostly more negative than the measured ones.", "threshold_shift_of_all_cells_V": {"mean": -0.494, "standard_error": 0.077, "cells": 127, "mean_from_the_stack_with_no_layer": -0.227}, "r2SCAN": {"vacuum_step_hafnia_less_silica_eV": 0.934, "slab_gap_eV": 3.106, "highest_filled_state_shares": {"Si": 0.0, "O": 0.96, "Hf": 0.04, "Al": 0.0, "Ra": 0.0}, "lowest_empty_state_shares": {"Si": 0.33, "O": 0.64, "Hf": 0.0, "Al": 0.02, "Ra": 0.02}, "threshold_shift_V": -1.555, "largest_force_left_eV_per_angstrom": 0.082, "dopants": {"Al": {"effective_coordination_number": 3.7, "oxygen_bond_angstrom": 1.76, "share_of_its_oxygens_on_Si": 0.6, "share_of_its_oxygens_on_Hf": 0.4}, "Ra": {"effective_coordination_number": 5.89, "oxygen_bond_angstrom": 2.773, "share_of_its_oxygens_on_Si": 0.42, "share_of_its_oxygens_on_Hf": 0.62}}, "Si_O_Si_bridges": 43, "oxygens_on_one_Si": 10, "O_O_bonds": 0}, "structure_from_the_learned_potentials": {"cell_angstrom": [10.5, 10.5, 30.0], "elements": "Si O O Si Si O O O O Si O O O Si O Si O Si O O O O Si O Si Si Si Si O O Si O O O Si Si Si Si O O O O Si O O O Si O O O O O O O O Si O O O O O O O O O Si O Si O Si O Si O O O Hf O O Hf O Hf Hf Hf O O Hf Hf O Hf O O O Hf O Hf O O O O O Hf Hf O O Hf O Hf O O O O O O Hf Hf O O Hf O O O O O Hf O Hf O O O Hf O Hf O O O Hf Hf O O Hf O O O O O O Al O O Al O Ra O Ra O Al Al Ra Ra O O O", "tags": "011110101110101011011100011100110011010010000101001111111101111000100001212211212121211222211211112122212211112111122122121122222212211212112121111111111111111111", "positions_angstrom": [[6.169, 8.598, 8.815], [10.387, 10.125, 12.219], [10.292, 3.251, 9.77], [10.278, 8.483, 12.036], [6.746, 5.017, 10.792], [3.147, 6.063, 7.056], [6.739, 5.963, 14.999], [7.966, 6.501, 6.312], [5.496, 8.427, 10.35], [6.446, 0.728, 13.393], [7.163, 0.77, 14.811], [3.481, 0.656, 8.475], [5.989, 7.448, 12.855], [1.668, 5.991, 7.746], [6.584, 9.925, 12.39], [1.436, 3.488, 6.447], [2.297, 0.448, 12.919], [0.742, 0.38, 13.343], [7.749, 8.847, 9.006], [2.228, 4.018, 13.799], [5.032, 1.509, 10.448], [1.17, 7.894, 11.41], [9.06, 3.06, 6.792], [9.16, 4.525, 7.437], [2.323, 1.757, 8.663], [9.727, 4.217, 10.882], [6.009, 6.003, 13.557], [1.466, 6.432, 10.789], [2.502, 4.258, 5.434], [5.231, 5.897, 5.656], [8.371, 7.535, 9.741], [8.028, 4.031, 10.436], [0.892, 1.212, 9.185], [1.892, 6.64, 9.226], [5.568, 8.729, 11.955], [3.282, 4.668, 12.782], [6.396, 6.218, 6.8], [3.662, 10.326, 13.542], [6.425, 4.864, 7.737], [9.197, 1.808, 7.826], [6.978, 2.03, 12.558], [5.918, 7.503, 7.655], [6.14, 3.351, 7.16], [2.119, 2.193, 7.111], [5.834, 2.175, 8.229], [3.036, 2.938, 9.602], [3.899, 4.96, 6.083], [4.822, 0.951, 13.599], [10.445, 3.09, 5.852], [4.702, 3.563, 6.411], [4.1, 9.122, 12.555], [3.922, 3.376, 12.059], [0.048, 5.579, 10.952], [2.594, 5.659, 11.682], [4.436, 5.458, 13.662], [4.363, 3.015, 10.557], [5.427, 4.255, 10.24], [8.807, 1.168, 10.373], [7.493, 2.953, 6.277], [0.229, 3.981, 15.373], [7.203, 6.454, 10.215], [9.106, 8.108, 11.018], [0.346, 1.897, 13.784], [9.209, 6.753, 8.643], [0.376, 6.528, 6.825], [5.028, 0.92, 8.894], [9.952, 7.858, 13.446], [9.854, 1.72, 9.308], [5.696, 10.062, 8.394], [9.309, 6.097, 7.195], [1.32, 4.409, 7.806], [1.285, 3.02, 14.654], [7.297, 10.146, 22.749], [9.117, 1.122, 20.033], [2.043, 2.41, 24.514], [5.547, 3.781, 23.039], [6.743, 0.992, 18.567], [0.254, 3.522, 18.926], [3.799, 6.365, 24.142], [2.16, 8.769, 20.938], [2.047, 3.78, 23.041], [5.506, 10.076, 19.348], [9.046, 9.032, 23.042], [3.879, 0.766, 18.82], [5.549, 5.22, 24.565], [7.292, 2.072, 20.322], [0.202, 7.474, 20.423], [7.295, 7.62, 22.557], [0.299, 6.367, 24.142], [0.294, 7.619, 22.557], [9.046, 7.661, 24.515], [5.506, 8.769, 20.941], [2.165, 9.919, 19.18], [5.548, 10.47, 24.564], [2.057, 4.801, 19.131], [3.84, 6.003, 18.903], [6.961, 8.755, 18.809], [5.491, 3.501, 20.849], [2.044, 7.66, 24.517], [9.648, 7.6, 16.282], [2.046, 9.031, 23.043], [7.298, 6.366, 24.141], [3.791, 7.619, 22.558], [2.09, 3.519, 20.876], [0.297, 1.117, 24.139], [0.297, 10.144, 22.751], [0.201, 2.238, 20.482], [5.631, 6.274, 20.649], [0.478, 8.8, 19.0], [2.083, 5.058, 17.106], [0.293, 2.368, 22.555], [8.792, 4.945, 16.899], [1.957, 6.279, 20.531], [9.012, 4.758, 19.152], [7.319, 7.519, 20.375], [9.047, 10.47, 24.565], [3.79, 2.368, 22.556], [5.544, 4.821, 19.238], [0.298, 4.896, 22.752], [2.047, 10.469, 24.566], [1.852, 1.028, 20.349], [5.544, 2.411, 24.51], [1.46, 7.062, 15.376], [3.794, 7.358, 20.475], [2.05, 5.218, 24.567], [3.797, 1.117, 24.14], [9.044, 2.411, 24.511], [3.797, 4.895, 22.752], [5.544, 7.661, 24.513], [9.047, 3.782, 23.039], [5.665, 4.746, 17.077], [7.298, 1.118, 24.138], [3.796, 10.144, 22.752], [9.03, 3.549, 20.904], [5.541, 0.977, 20.815], [5.546, 9.032, 23.041], [3.778, 2.145, 20.446], [7.292, 2.371, 22.555], [1.496, 0.006, 17.392], [0.272, 5.807, 16.568], [9.048, 5.22, 24.565], [9.0, 8.693, 20.918], [7.298, 4.897, 22.749], [8.988, 6.226, 20.497], [3.838, 8.701, 18.86], [2.191, 1.978, 15.514], [7.162, 5.658, 16.815], [3.355, 9.912, 15.089], [0.643, 9.991, 14.766], [8.188, 2.364, 11.439], [6.736, 5.045, 12.434], [3.814, 6.98, 16.394], [7.234, 6.154, 18.571], [8.971, 9.968, 17.762], [7.304, 3.59, 18.974], [1.966, 0.238, 15.817], [0.153, 8.159, 14.987], [4.71, 2.304, 16.676], [8.336, 3.172, 14.84], [0.196, 6.051, 18.614], [3.803, 3.482, 18.899], [9.43, 3.413, 12.249]]}, "structure_after_r2SCAN": {"cell_angstrom": [10.5, 10.5, 30.0], "elements": "Si O O Si Si O O O O Si O O O Si O Si O Si O O O O Si O Si Si Si Si O O Si O O O Si Si Si Si O O O O Si O O O Si O O O O O O O O Si O O O O O O O O O Si O Si O Si O Si O O O Hf O O Hf O Hf Hf Hf O O Hf Hf O Hf O O O Hf O Hf O O O O O Hf Hf O O Hf O Hf O O O O O O Hf Hf O O Hf O O O O O Hf O Hf O O O Hf O Hf O O O Hf Hf O O Hf O O O O O O Al O O Al O Ra O Ra O Al Al Ra Ra O O O", "tags": "011110101110101011011100011100110011010010000101001111111101111000100001212211212121211222211211112122212211112111122122121122222212211212112121111111111111111111", "positions_angstrom": [[6.169, 8.598, 8.815], [10.379, 10.061, 12.172], [10.269, 3.258, 9.726], [10.263, 8.428, 12.04], [6.721, 4.978, 10.807], [3.147, 6.063, 7.056], [6.574, 5.88, 14.996], [7.966, 6.501, 6.312], [5.477, 8.396, 10.326], [6.419, 0.617, 13.39], [7.13, 0.635, 14.805], [3.481, 0.656, 8.475], [5.927, 7.341, 12.788], [1.668, 5.991, 7.746], [6.56, 9.826, 12.374], [1.436, 3.488, 6.447], [2.262, 0.382, 12.912], [0.704, 0.292, 13.338], [7.749, 8.847, 9.006], [2.115, 3.898, 13.76], [5.023, 1.504, 10.434], [1.165, 7.832, 11.432], [9.06, 3.06, 6.792], [9.16, 4.525, 7.437], [2.323, 1.757, 8.663], [9.689, 4.184, 10.871], [5.896, 5.924, 13.544], [1.427, 6.382, 10.787], [2.502, 4.258, 5.434], [5.231, 5.897, 5.656], [8.349, 7.514, 9.746], [7.99, 3.985, 10.437], [0.892, 1.212, 9.185], [1.892, 6.64, 9.226], [5.517, 8.659, 11.952], [3.179, 4.571, 12.784], [6.396, 6.218, 6.8], [3.611, 10.26, 13.568], [6.425, 4.864, 7.737], [9.197, 1.808, 7.826], [6.958, 1.911, 12.539], [5.918, 7.503, 7.655], [6.14, 3.351, 7.16], [2.119, 2.193, 7.111], [5.834, 2.175, 8.229], [3.034, 2.939, 9.582], [3.899, 4.96, 6.083], [4.8, 0.859, 13.597], [10.445, 3.09, 5.852], [4.702, 3.563, 6.411], [4.06, 9.062, 12.558], [3.891, 3.308, 12.063], [-0.014, 5.562, 10.9], [2.522, 5.536, 11.634], [4.319, 5.408, 13.613], [4.346, 3.002, 10.565], [5.392, 4.245, 10.222], [8.814, 1.146, 10.357], [7.493, 2.953, 6.277], [0.089, 3.868, 15.314], [7.198, 6.412, 10.22], [9.124, 8.082, 10.977], [0.256, 1.798, 13.74], [9.209, 6.753, 8.643], [0.376, 6.528, 6.825], [5.028, 0.92, 8.894], [9.875, 7.778, 13.414], [9.854, 1.72, 9.308], [5.696, 10.062, 8.394], [9.309, 6.097, 7.195], [1.32, 4.409, 7.806], [1.172, 2.905, 14.648], [7.026, 9.852, 22.691], [8.856, 0.863, 19.978], [1.772, 2.116, 24.457], [5.276, 3.488, 22.981], [6.466, 0.727, 18.525], [-0.002, 3.263, 18.868], [3.528, 6.071, 24.084], [1.899, 8.495, 20.876], [1.776, 3.486, 22.984], [5.242, 9.792, 19.319], [8.775, 8.738, 22.984], [3.626, 0.476, 18.765], [5.279, 4.926, 24.508], [7.034, 1.793, 20.278], [-0.061, 7.202, 20.358], [7.024, 7.326, 22.5], [0.028, 6.073, 24.084], [0.023, 7.325, 22.5], [8.776, 7.367, 24.457], [5.232, 8.477, 20.891], [1.904, 9.637, 19.116], [5.278, 10.176, 24.507], [1.82, 4.526, 19.079], [3.599, 5.713, 18.879], [6.683, 8.481, 18.755], [5.231, 3.214, 20.786], [1.773, 7.366, 24.459], [9.435, 7.457, 16.213], [1.775, 8.737, 22.985], [7.028, 6.072, 24.083], [3.521, 7.325, 22.501], [1.834, 3.234, 20.811], [0.026, 0.823, 24.082], [0.026, 9.85, 22.694], [-0.062, 1.965, 20.428], [5.386, 5.983, 20.595], [0.245, 8.499, 18.92], [1.825, 4.892, 17.086], [0.022, 2.074, 22.498], [8.573, 4.748, 16.844], [1.698, 5.998, 20.474], [8.766, 4.495, 19.12], [7.062, 7.25, 20.319], [8.776, 10.176, 24.507], [3.519, 2.074, 22.498], [5.287, 4.537, 19.186], [0.028, 4.602, 22.694], [1.777, 10.175, 24.508], [1.576, 0.752, 20.272], [5.273, 2.118, 24.453], [1.272, 6.912, 15.379], [3.536, 7.077, 20.421], [1.779, 4.924, 24.509], [3.526, 0.824, 24.082], [8.773, 2.118, 24.453], [3.526, 4.601, 22.694], [5.274, 7.367, 24.455], [8.776, 3.488, 22.982], [5.471, 4.497, 16.996], [7.027, 0.824, 24.08], [3.525, 9.85, 22.694], [8.771, 3.274, 20.851], [5.282, 0.691, 20.782], [5.275, 8.738, 22.983], [3.508, 1.866, 20.37], [7.021, 2.077, 22.497], [1.226, -0.219, 17.341], [0.048, 5.658, 16.545], [8.777, 4.926, 24.507], [8.738, 8.417, 20.841], [7.027, 4.603, 22.692], [8.723, 5.943, 20.476], [3.57, 8.41, 18.796], [2.055, 1.865, 15.526], [6.941, 5.434, 16.808], [3.288, 9.862, 15.114], [0.581, 9.867, 14.718], [8.186, 2.293, 11.468], [6.665, 4.958, 12.442], [3.628, 6.711, 16.428], [7.001, 5.891, 18.541], [8.731, 9.754, 17.722], [7.057, 3.317, 18.923], [1.84, 0.124, 15.839], [0.012, 8.034, 14.994], [4.764, 1.919, 16.7], [8.196, 3.126, 14.781], [-0.082, 5.802, 18.593], [3.57, 3.196, 18.825], [9.42, 3.366, 12.223]]}, "run_times": ["melt and quench of 2 cells with the learned potential PET-MAD, 64 runs (162 atoms): 1,942 to 4,843 s each on 4 vCPUs (AMD EPYC, Intel Xeon).", "r²SCAN relaxation, 128 runs (162 atoms): 213 to 3,487 s each on 16 vCPUs (AMD EPYC, Intel Xeon).", "HSE06 single point, 4 runs (162 atoms): 489 to 642 s each on 16 vCPUs (AMD EPYC)."]}